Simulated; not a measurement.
{"material": "amorphous SiO₂/largely crystalline HfO₂ with an oxide layer of 50% P and 50% Y", "family": "dipole layers between amorphous silica and largely crystalline hafnia", "design": {"dopant": "P", "codopant": "Y", "share": 50}, "added_cations_1e14_per_cm2": {"P": 3.63, "Y": 3.63}, "method": "Learned potentials made this structure. NEP89 quenched the two films, and PET-MAD relaxed them, and then, with every mass set to 25 u, melted the middle of the stack at 5000 K, held it at 3200 K for 4.5 ps, cooled it to 1400 K in 9 ps and then to 100 K, and relaxed it. r²SCAN at 500 eV (PAW, Γ point, dipole correction) then relaxed it for up to 12 steps, towards 0.12 eV/Å. Atoms tagged 0 stayed where the potentials put them, and those tagged 2 moved as one body. A threshold shift is the vacuum step of a blank, which is the same stack with a layer of HfO₂, less this stack's. In trials with P alone, no chain of bonds joined the silica to the hafnia in 3 of 16 cells. The shift of such a cell is that of two separate faces with the oxide between them, and not of a bonded gate stack.", "check_against_measurements": "This method missed its check: for six elements, differences between mean shifts were 0.32 V off, where 0.25 was allowed and predicting no change gives 0.44. That supports a large change's direction, and not its size. The other quantities are unchecked. No measured shift was compared for P. Measured with Y alone, in other stacks: −0.14 V for 0.1 nm of its oxide, and −0.22 V for 0.7 nm (Zheng et al., IEEE Transactions on Electron Devices, 2022).", "limits": "There is no silicon channel, gate metal or fixed charge, and the layer was put at the interface by hand. The potentials have no explicit long-range electrostatics. PET-MAD's energies favour large dipoles more than r²SCAN's do, so it probably exaggerates differences between layers. The slab's free faces can set its gap.", "note": "This is one small glass. Its step scatters by about 0.8 V from glass to glass, so only the mean of many is a prediction. A state's shares are as the DFT code divides it among the atoms, and another division would give other shares.", "caution": "Some of these results are doubtful; see the notes after them.", "zero_of_the_shifts": "The blank only adds HfO₂ to HfO₂, which should shift nothing, yet its vacuum step lies 0.26 ± 0.05 V from that of the stack with no layer, for an unknown cause. So the zero of these shifts is unsure by about that much, and those from the blank were mostly more negative than the measured ones.", "threshold_shift_of_all_cells_V": {"mean": -0.352, "standard_error": 0.103, "cells": 126, "mean_from_the_stack_with_no_layer": -0.091}, "r2SCAN": {"vacuum_step_hafnia_less_silica_eV": 0.316, "slab_gap_eV": 2.613, "highest_filled_state_shares": {"O": 0.95, "Si": 0.0, "Hf": 0.02, "P": 0.0, "Y": 0.02}, "lowest_empty_state_shares": {"O": 0.5, "Si": 0.5, "Hf": 0.0, "P": 0.0, "Y": 0.0}, "threshold_shift_V": -2.006, "largest_force_left_eV_per_angstrom": 0.098, "dopants": {"P": {"effective_coordination_number": 3.9, "oxygen_bond_angstrom": 1.54, "share_of_its_oxygens_on_Si": 0.19, "share_of_its_oxygens_on_Hf": 0.44}, "Y": {"effective_coordination_number": 5.07, "oxygen_bond_angstrom": 2.221, "share_of_its_oxygens_on_Si": 0.17, "share_of_its_oxygens_on_Hf": 0.56}}, "Si_O_Si_bridges": 44, "oxygens_on_one_Si": 7, "O_O_bonds": 0}, "structure_from_the_learned_potentials": {"cell_angstrom": [10.5, 10.5, 30.0], "elements": "O O O O O O O O O Si O O Si Si O Si Si Si O O O O O O O Si O O O O O Si O O O O O O O O O O Si Si Si O Si O O O Si O O O Si Si O O Si Si Si O Si O Si Si O O Si O Si Si O Hf O O O O O O O Hf Hf O O O Hf Hf O Hf O O O Hf Hf O Hf O O O Hf O O O O O O Hf O O O O Hf O O Hf O Hf Hf O O O O Hf O Hf O O O O O Hf O Hf Hf O Hf Hf O Hf O Hf O O O O O O O P O O O O O O P Y O P O Y O P Y O Y O", "tags": "100100010010101110101101110110001101111000110010000000101110111110110000222121121221112121122211111112121211212221111122122112111222221221222122111111111111111111111111", "positions_angstrom": [[2.001, 0.168, 13.179], [7.977, 2.748, 7.016], [0.426, 9.484, 7.598], [4.066, 0.442, 14.887], [2.584, 2.646, 5.889], [4.185, 0.449, 6.35], [9.515, 9.741, 5.412], [1.956, 5.986, 10.153], [2.039, 4.202, 7.915], [7.746, 1.691, 8.212], [10.329, 9.8, 12.345], [6.371, 1.012, 7.755], [2.684, 0.894, 9.602], [0.568, 9.525, 5.972], [4.826, 4.172, 11.024], [5.22, 4.808, 9.646], [1.464, 6.93, 11.426], [9.56, 9.828, 8.386], [6.148, 0.051, 10.205], [1.297, 8.131, 5.475], [8.174, 6.02, 10.39], [3.528, 10.056, 9.826], [8.597, 4.931, 5.775], [8.267, 8.189, 11.878], [7.565, 2.186, 9.742], [3.61, 0.516, 13.396], [0.085, 3.268, 6.387], [8.684, 5.719, 12.986], [3.669, 4.86, 13.759], [8.351, 9.051, 7.631], [9.152, 0.88, 8.216], [5.559, 10.349, 7.008], [3.664, 2.048, 12.742], [10.383, 6.858, 11.284], [2.138, 6.81, 7.65], [1.432, 0.602, 10.609], [9.52, 9.415, 9.926], [3.093, 7.05, 15.007], [4.012, 7.139, 12.66], [9.245, 4.48, 8.358], [2.243, 1.184, 8.041], [7.773, 6.522, 7.726], [8.861, 6.679, 11.725], [5.004, 8.42, 12.474], [9.147, 3.828, 6.85], [1.614, 5.299, 5.592], [4.487, 2.581, 11.482], [8.038, 7.598, 5.389], [1.598, 0.23, 5.639], [6.657, 4.666, 8.985], [1.607, 3.85, 6.396], [4.051, 5.562, 8.908], [10.165, 6.702, 6.755], [6.602, 9.758, 5.868], [6.999, 1.189, 10.907], [1.216, 6.734, 6.315], [1.801, 6.327, 12.896], [6.062, 8.378, 13.632], [5.03, 9.481, 9.822], [2.69, 1.112, 6.472], [9.393, 4.886, 14.227], [1.886, 8.514, 11.363], [9.008, 9.565, 11.471], [5.278, 8.227, 10.82], [1.343, 9.987, 11.84], [8.066, 5.465, 8.906], [3.659, 2.132, 10.124], [8.149, 0.419, 11.711], [8.619, 6.443, 6.353], [5.19, 9.317, 8.24], [2.451, 5.576, 8.663], [8.099, 9.102, 6.019], [5.542, 3.94, 22.794], [4.072, 7.441, 24.181], [2.776, 2.194, 24.556], [4.378, 7.17, 19.247], [5.218, 9.191, 24.607], [8.973, 5.745, 17.43], [9.356, 5.824, 20.578], [8.071, 3.942, 22.604], [10.208, 5.975, 15.217], [6.658, 5.691, 23.084], [1.407, 2.194, 23.081], [1.648, 2.218, 20.894], [2.056, 5.659, 20.959], [6.952, 7.562, 18.883], [1.409, 9.193, 23.079], [2.93, 0.464, 20.442], [10.47, 2.191, 24.608], [5.555, 9.214, 19.25], [6.865, 9.103, 21.009], [2.777, 9.196, 24.554], [2.775, 5.697, 24.555], [4.072, 0.441, 24.184], [8.22, 4.184, 20.482], [7.03, 2.335, 20.883], [5.585, 2.274, 19.31], [1.766, 0.52, 18.719], [10.445, 3.793, 13.716], [4.197, 2.147, 20.746], [8.22, 7.413, 20.484], [2.822, 7.443, 22.596], [5.313, 6.442, 16.9], [5.216, 5.69, 24.606], [7.692, 9.891, 16.457], [8.026, 5.694, 24.56], [6.798, 5.704, 20.85], [8.577, 3.732, 17.152], [0.292, 3.943, 22.794], [6.785, 0.44, 19.134], [0.293, 7.443, 22.793], [10.47, 9.192, 24.607], [9.322, 7.442, 24.186], [1.607, 9.201, 20.862], [9.787, 1.322, 20.261], [5.81, 5.822, 18.706], [7.805, 1.838, 16.939], [3.308, 7.299, 17.104], [4.07, 3.94, 24.184], [8.072, 0.442, 22.602], [9.292, 9.037, 19.968], [8.028, 2.194, 24.561], [8.073, 7.441, 22.602], [0.337, 2.062, 18.775], [4.392, 0.526, 18.908], [6.659, 2.193, 23.086], [4.108, 9.238, 20.643], [9.503, 3.574, 19.092], [8.327, 4.174, 15.211], [2.821, 0.443, 22.598], [5.544, 0.443, 22.794], [9.324, 0.441, 24.185], [0.293, 0.442, 22.79], [1.407, 5.694, 23.08], [2.917, 3.861, 20.515], [5.218, 2.191, 24.611], [6.66, 9.192, 23.084], [8.234, 0.246, 20.488], [5.546, 7.441, 22.793], [9.322, 3.942, 24.188], [8.027, 9.195, 24.559], [2.785, 7.537, 20.463], [2.819, 3.943, 22.6], [10.469, 5.693, 24.609], [9.416, 0.819, 15.247], [4.34, 9.928, 12.434], [6.993, 4.006, 18.654], [5.994, 2.072, 11.784], [4.806, 8.958, 17.3], [3.035, 3.505, 17.261], [1.913, 7.327, 18.679], [8.079, 7.117, 15.551], [10.085, 7.901, 16.865], [3.029, 4.98, 16.982], [10.38, 2.88, 16.876], [4.405, 2.82, 17.562], [3.197, 6.245, 13.702], [0.554, 2.211, 14.929], [2.252, 9.027, 16.815], [9.334, 6.735, 16.302], [9.716, 0.4, 17.696], [0.553, 9.074, 18.388], [2.414, 2.527, 16.226], [8.628, 0.578, 16.542], [3.434, 0.292, 16.922], [2.148, 3.322, 18.6], [6.352, 8.265, 15.758], [4.618, 4.397, 19.648]]}, "structure_after_r2SCAN": {"cell_angstrom": [10.5, 10.5, 30.0], "elements": "O O O O O O O O O Si O O Si Si O Si Si Si O O O O O O O Si O O O O O Si O O O O O O O O O O Si Si Si O Si O O O Si O O O Si Si O O Si Si Si O Si O Si Si O O Si O Si Si O Hf O O O O O O O Hf Hf O O O Hf Hf O Hf O O O Hf Hf O Hf O O O Hf O O O O O O Hf O O O O Hf O O Hf O Hf Hf O O O O Hf O Hf O O O O O Hf O Hf Hf O Hf Hf O Hf O Hf O O O O O O O P O O O O O O P Y O P O Y O P Y O Y O", "tags": "100100010010101110101101110110001101111000110010000000101110111110110000222121121221112121122211111112121211212221111122122112111222221221222122111111111111111111111111", "positions_angstrom": [[2.023, 0.093, 13.188], [7.977, 2.748, 7.016], [0.426, 9.484, 7.598], [4.23, 0.261, 14.769], [2.584, 2.646, 5.889], [4.185, 0.449, 6.35], [9.515, 9.741, 5.412], [1.915, 5.963, 10.125], [2.039, 4.202, 7.915], [7.746, 1.691, 8.212], [10.336, 9.822, 12.337], [6.371, 1.012, 7.755], [2.688, 0.901, 9.606], [0.568, 9.525, 5.972], [4.815, 4.161, 11.007], [5.224, 4.825, 9.655], [1.424, 6.91, 11.384], [9.56, 9.828, 8.386], [6.131, 0.058, 10.224], [1.297, 8.131, 5.475], [8.128, 6.116, 10.334], [3.514, 10.049, 9.774], [8.597, 4.931, 5.775], [8.269, 8.207, 11.899], [7.561, 2.185, 9.736], [3.654, 0.407, 13.332], [0.085, 3.268, 6.387], [8.643, 5.605, 12.812], [3.642, 4.709, 13.517], [8.351, 9.051, 7.631], [9.152, 0.88, 8.216], [5.559, 10.349, 7.008], [3.671, 1.937, 12.698], [10.347, 6.884, 11.213], [2.138, 6.81, 7.65], [1.447, 0.594, 10.62], [9.514, 9.418, 9.926], [3.172, 6.932, 14.777], [3.953, 6.973, 12.395], [9.245, 4.48, 8.358], [2.243, 1.184, 8.041], [7.773, 6.522, 7.726], [8.836, 6.696, 11.682], [4.939, 8.278, 12.33], [9.147, 3.828, 6.85], [1.614, 5.299, 5.592], [4.482, 2.582, 11.487], [8.038, 7.598, 5.389], [1.598, 0.23, 5.639], [6.657, 4.666, 8.985], [1.607, 3.85, 6.396], [4.051, 5.562, 8.908], [10.165, 6.702, 6.755], [6.602, 9.758, 5.868], [6.994, 1.201, 10.914], [1.216, 6.734, 6.315], [1.736, 6.234, 12.819], [5.993, 8.179, 13.472], [5.02, 9.491, 9.812], [2.69, 1.112, 6.472], [9.361, 4.71, 13.995], [1.861, 8.488, 11.332], [9.009, 9.577, 11.478], [5.281, 8.163, 10.693], [1.351, 9.96, 11.831], [8.066, 5.465, 8.906], [3.675, 2.128, 10.11], [8.154, 0.432, 11.701], [8.619, 6.443, 6.353], [5.19, 9.317, 8.24], [2.451, 5.576, 8.663], [8.099, 9.102, 6.019], [5.375, 3.75, 22.486], [3.905, 7.25, 23.874], [2.609, 2.003, 24.248], [4.213, 6.938, 18.974], [5.052, 9.0, 24.299], [8.83, 5.574, 17.152], [9.196, 5.639, 20.294], [7.904, 3.752, 22.296], [10.151, 5.794, 15.001], [6.491, 5.5, 22.777], [1.24, 2.003, 22.774], [1.475, 2.041, 20.559], [1.898, 5.462, 20.651], [6.804, 7.393, 18.579], [1.242, 9.002, 22.771], [2.774, 0.27, 20.153], [10.303, 2.0, 24.3], [5.418, 9.038, 18.985], [6.709, 8.914, 20.705], [2.61, 9.005, 24.246], [2.608, 5.506, 24.247], [3.905, 0.25, 23.876], [8.081, 3.99, 20.191], [6.857, 2.153, 20.584], [5.423, 2.098, 19.035], [1.611, 0.332, 18.427], [10.41, 3.643, 13.431], [4.026, 1.964, 20.466], [8.074, 7.233, 20.188], [2.655, 7.252, 22.289], [5.204, 6.226, 16.648], [5.05, 5.499, 24.299], [7.56, 9.697, 16.226], [7.859, 5.503, 24.253], [6.649, 5.519, 20.534], [8.456, 3.547, 16.889], [0.125, 3.753, 22.487], [6.636, 0.252, 18.837], [0.126, 7.252, 22.486], [10.303, 9.002, 24.299], [9.156, 7.252, 23.879], [1.445, 9.014, 20.546], [9.59, 1.214, 20.016], [5.68, 5.62, 18.452], [7.668, 1.66, 16.652], [3.19, 7.12, 16.888], [3.904, 3.749, 23.877], [7.905, 0.252, 22.294], [9.147, 8.859, 19.694], [7.861, 2.004, 24.254], [7.906, 7.251, 22.295], [0.199, 1.883, 18.536], [4.242, 0.345, 18.643], [6.492, 2.002, 22.779], [3.946, 9.04, 20.345], [9.378, 3.42, 18.794], [8.283, 3.961, 14.928], [2.654, 0.252, 22.29], [5.377, 0.252, 22.487], [9.157, 0.25, 23.878], [0.126, 0.252, 22.483], [1.24, 5.503, 22.773], [2.761, 3.672, 20.213], [5.051, 2.001, 24.304], [6.493, 9.001, 22.776], [8.086, 0.063, 20.189], [5.379, 7.251, 22.486], [9.155, 3.751, 23.88], [7.86, 9.004, 24.252], [2.621, 7.339, 20.174], [2.652, 3.752, 22.292], [10.302, 5.502, 24.301], [9.298, 0.594, 15.013], [4.283, 9.796, 12.313], [6.861, 3.815, 18.36], [6.0, 2.095, 11.782], [4.649, 8.755, 17.066], [2.904, 3.311, 16.946], [1.748, 7.132, 18.4], [7.994, 6.939, 15.241], [9.955, 7.737, 16.598], [2.886, 4.783, 16.654], [10.254, 2.673, 16.608], [4.267, 2.626, 17.251], [3.185, 6.101, 13.5], [0.409, 2.016, 14.666], [2.126, 8.831, 16.543], [9.221, 6.563, 16.035], [9.544, 0.223, 17.481], [0.41, 8.892, 18.136], [2.289, 2.32, 15.91], [8.488, 0.387, 16.303], [3.29, 0.108, 16.686], [2.022, 3.13, 18.281], [6.243, 8.044, 15.597], [4.47, 4.181, 19.349]]}, "notes_on_the_results": {"known_limit": "The melt's height was fixed by an assumed volume for each oxide, mostly near its crystal's, so the added thickness largely repeats that input, and says little about which volumes suit a glass. Also, the blank's own HfO₂ opens about two Si–O–Si bridges a cell, and leaves about four more oxygens on one Si, so a gain in bridges against the blank needn't mean that a layer makes any. "}, "run_times": ["melt and quench of 2 cells with the learned potential PET-MAD, 64 runs (168 atoms): 2,067 to 4,628 s each on 4 vCPUs (AMD EPYC, Intel Xeon).", "r²SCAN relaxation, 128 runs (168 atoms): 126 to 1,154 s each on 16 vCPUs (AMD EPYC, Intel Xeon).", "HSE06 single point, 4 runs (168 atoms): 426 to 1,003 s each on 16 vCPUs (AMD EPYC, Intel Xeon)."]}